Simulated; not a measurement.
{"formula": "SrY2F8", "space_group": "C2", "property": "orbital make-up of the electronic states", "method": {"name": "r²SCAN, with Löwdin's projections of the states", "program": "our DFT code", "known_error": "In our tests on 61 crystals, our DFT code and VASP agreed within 0.05 eV on a centre and 1 point on a share nine times in ten, but another choice of orbitals often changes a share by 10 to 60% of itself, and typically moves a centre by 0.1 eV, or by 0.3 for an early metal's d and 0.7 for a metal's p."}, "notes": ["Our DFT code projects the states on free atoms' orbitals, made orthogonal by Löwdin's method, and our own script averages over energy, so counts and shares are approximate.", "A shell's centre is the mean energy of the middle 80% of its filled states, over all its element's atoms, and its marks are the means around their 10% and 90% points. Its count includes its share of the bonds, so a formally empty shell has one too.", "What a shell has below the lowest energy that is counted, as in the 2s bands of N, O and F, is left out, so its count can be short.", "Energies are from the valence-band top, and states are counted down to −12 eV. A shell may have gaps between its marks, so its centre is a mean and needn't be a level. Weight in a distant band can pull a mark far out, and the centre too.", "The shares of the highest filled and the lowest empty state are means over any states that are degenerate with them. Those within 0.3 eV can differ, since a flatter band nearby can outweigh that state.", "The rest of the states lies in shells that aren't named, such as most elements' outer s, or in no orbital, as between the atoms. At the lowest empty state it is so large that the named shells are a poor description. Most metals' empty p shells aren't projected on, so their neighbours' counts and shares take in part of that weight.", "The empty d shell of Sr is projected on for the shares, and not for the counts.", "The d shells of Sr and Y are wide enough to take in part of the neighbours' states, so their weight in the filled states can be too high.", "The remaining notes are on the crystal's structure and ground state.", "The gap of a halide in r²SCAN is typically 25 to 35% too narrow, by our tests."], "caution": "The crystal's structure or ground state is in some doubt; see the notes after the results.", "structure": {"cell": {"a": 13.109, "b": 4.208, "c": 5.584, "beta": 112.61}, "sites": [["Sr", "2a", 0, 0, 0], ["Y", "4c", 0.1596, 0.5064, 0.6699], ["F", "4c", 0.0129, 0.4846, 0.2731], ["F", "4c", 0.0982, 0.9902, 0.6778], ["F", "4c", 0.1889, 0.8231, 0.3579], ["F", "4c", 0.1965, 0.3167, 0.0711]], "relaxed_in": "r²SCAN", "starting_structure": "a calculated one from the Alexandria database"}, "values": {"filled_shells": {"Y 4d": {"electrons_per_atom": 0.9, "centre_eV": -2.61, "lower_mark_eV": -3.3, "upper_mark_eV": -1.4}, "F 2p": {"electrons_per_atom": 5.6, "centre_eV": -1.79, "lower_mark_eV": -3.1, "upper_mark_eV": -0.6}}, "shares_within_0.3_eV_of_the_valence_band_top_percent": {"F 2p": 99, "Y 4d": 1}, "shares_within_0.3_eV_of_the_conduction_band_bottom_percent": {"Y 4d": 76, "F 2p": 6, "Sr 4d": 6, "the rest": 13}, "shares_of_the_highest_filled_state_percent": {"F 2p": 99}, "shares_of_the_lowest_empty_state_percent": {"Y 4d": 46, "Sr 4d": 2, "F 2p": 2, "the rest": 50}}, "ground_state": {"method": "r²SCAN", "program": "our DFT code", "energy_above_hull_meV_per_atom": 61, "magnetic_order": "none"}, "notes_on_the_results": {"notes": ["The remaining notes are on the crystal's structure and ground state.", "Another structure of this formula, one built by analogy with a form of BaY₂F₈, in space group C2/m, lies 38 meV per atom below the crystal."]}, "run_times": {"this_property": ["Our DFT code, r²SCAN single point with density of states, 2 runs (11 atoms, 245 k-points, 2,156-point k-mesh for the density of states): 54 to 89 s each on 16 vCPUs (Intel Xeon).", "Of these, the runs added for the analysis of the shells (methods run: r²SCAN) used 24 vCPU-minutes.", "Of these, the runs added for the analysis of the band edges (methods run: r²SCAN) used 14 vCPU-minutes.", "A calculation may also rest on runs that weren't added for it."]}}